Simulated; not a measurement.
{"formula": "K2ZnSiSe4", "space_group": "Fddd", "property": "electric field gradients and quadrupole couplings", "method": {"name": "r²SCAN+rVV10", "program": "dft", "known_error": "In our tests on 74 crystals, 83 quadrupole couplings of various elements lay typically 10% from the measured ones, and within 25% four times in five, though small ones can be far off."}, "notes": ["The gradients are for atoms at rest. Vzz is the tensor's principal value of largest size. A coupling is the size of eQVzz/h, for the isotope's tabulated quadrupole moment Q (Stone, IAEA, INDC(NDS)-0833, 2021).", "The remaining notes are on the crystal's structure and ground state.", "The gap in r²SCAN+rVV10 is typically 20 to 30% too narrow, by our tests."], "caution": "Some of these results are doubtful; see the notes after them.", "structure": {"origin_choice": 2, "cell": {"a": 6.023, "b": 13.305, "c": 22.463}, "sites": [["K", "16g", 0.125, 0.125, 0.4412], ["Zn", "8a", 0.125, 0.125, 0.125], ["Si", "8b", 0.125, 0.125, 0.625], ["Se", "32h", 0.1002, 0.278, 0.933]], "relaxed_in": "r²SCAN+rVV10", "starting_structure": "a calculated one from the Alexandria database"}, "values": {"sites": {"K": {"Vzz_1e21_V_per_m2": -1.28, "asymmetry": 0.37, "isotope": "39K", "quadrupole_coupling_size_MHz": 1.87, "highest_NQR_line_MHz": 0.957}, "Zn": {"Vzz_1e21_V_per_m2": -0.97, "asymmetry": 0.45, "Vzz_axis": "along a", "isotope": "67Zn", "quadrupole_coupling_size_MHz": 2.85, "highest_NQR_line_MHz": 0.823}, "Si": {"Vzz_1e21_V_per_m2": 0.24, "asymmetry": 0.59}, "Se": {"Vzz_1e21_V_per_m2": 21.5, "asymmetry": 0.98}}}, "ground_state": {"method": "r²SCAN+rVV10", "program": "dft", "energy_above_hull_meV_per_atom": 6, "magnetic_order": "none"}, "notes_on_the_results": {"notes": ["Where the asymmetry is near 1, Vzz's sign and axis say little."]}, "run_times": {"this_property": ["r²SCAN+rVV10 single point with electric field gradients (16 atoms, 96 k-points): 29 s on 16 vCPUs (Intel Xeon)."]}}